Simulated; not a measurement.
{"formula": "Ca2Ag7", "space_group": "Cmcm", "property": "orbital make-up of the electronic states", "method": {"name": "r²SCAN, with Löwdin's projections of the states", "program": "our DFT code", "known_error": "In our tests on 61 crystals, our DFT code and VASP agreed within 0.05 eV on a centre and 1 point on a share nine times in ten, but another choice of orbitals often changes a share by 10 to 60% of itself, and typically moves a centre by 0.1 eV, or by 0.3 for an early metal's d and 0.7 for a metal's p."}, "notes": ["Our DFT code projects the states on free atoms' orbitals, made orthogonal by Löwdin's method, and our own script averages over energy, so counts and shares are approximate.", "A shell's centre is the mean energy of the middle 80% of its filled states, over all its element's atoms, and its marks are the means around their 10% and 90% points. Its count includes its share of the bonds, so a formally empty shell has one too.", "Energies are from the Fermi level, and states are counted down to −12 eV. A shell may have gaps between its marks, so its centre is a mean and needn't be a level. Weight in a distant band can pull a mark far out, and the centre too.", "Densities of states are of both spins, and are converged to about 5%, except beside narrow peaks and in dips. Those at the Fermi level are averaged over about 0.1 eV, so beside a steep edge they take in its tail.", "The empty d shell of Ca is projected on for the shares, and not for the counts.", "The d shell of Ca is wide enough to take in part of the neighbours' states, so its weight at the Fermi level can be too high."], "caution": "Some of these results are doubtful; see the notes after them.", "values": {"filled_shells": {"Ag 4d": {"electrons_per_atom": 9.9, "centre_eV": -4.93, "lower_mark_eV": -6.1, "upper_mark_eV": -3.8}}, "states_at_the_fermi_level_per_eV_per_atom": 0.34, "mean_states_per_eV_per_atom_in_ranges_from_the_fermi_level": {"−1.5 to 0 eV": 0.29, "−0.3 to 0 eV": 0.36, "0 to 0.3 eV": 0.33, "0 to 1.5 eV": 0.45}, "shares_at_the_fermi_level_percent": {"Ca 3d": 26, "Ag 4d": 8, "the rest": 66}, "states_at_the_fermi_level_per_eV_per_atom_of_its_element": {"Ca 3d": 0.4, "Ag 4d": 0.034}}, "structure": {"cell": {"a": 9.471, "b": 5.522, "c": 14.081}, "sites": [["Ca", "8f", 0, 0.1779, 0.1143], ["Ag", "4c", 0, 0.671, 0.25], ["Ag", "8g", 0.249, 0.9212, 0.25], ["Ag", "16h", 0.165, 0.3301, 0.5764]], "relaxed_in": "r²SCAN", "starting_structure": "a calculated one from the Materials Project"}, "ground_state": {"method": "r²SCAN", "program": "our DFT code", "energy_above_hull_meV_per_atom": 0, "magnetic_order": "none"}, "notes_on_the_results": {"notes": ["Within 1.5 eV of the Fermi level the density of states, per eV and atom and averaged over about 0.1 eV, is highest (0.53) at +1.35 eV. Within 1.5 eV of the Fermi level it is lowest (0.23) at −1.00 eV.", "The rest of the states lies in shells that aren't named, such as most elements' outer s, or in no orbital, as between the atoms. At the Fermi level it is so large that the named shells are a poor description. Most metals' empty p shells aren't projected on, so their neighbours' counts and shares take in part of that weight."]}, "run_times": {"this_property": ["Our DFT code, r²SCAN single point with density of states, 2 runs (18 atoms, 192 k-points, 980-point k-mesh for the density of states): 60 to 61 s each on 16 vCPUs (AMD EPYC).", "Of these, the runs added for the analysis of the shells (methods run: r²SCAN) used 16 vCPU-minutes.", "Of these, the runs added for the analysis of the Fermi level (methods run: r²SCAN) used 16 vCPU-minutes.", "A calculation may also rest on runs that weren't added for it."]}}